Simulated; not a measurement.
{"formula": "CoPtN", "space_group": "R-3m", "property": "relaxed structure and formation energy", "method": {"name": "r²SCAN", "program": "dft", "known_error": "On compounds other than oxides and halides in our tests, it missed measured formation enthalpies by 0.06 eV per atom and volumes by 1.6% on average. Its competing phases and elements may have used any of our builds. Put on one zero, their energies agreed within 0.13 meV per atom in nine of ten, but about one magnetic run in fifty ended in another state."}, "notes": ["A learned potential took the relaxation's first steps, and DFT finished it. No distortion of lower symmetry was looked for, except any that an order of spins or orbitals brings, so the crystal may be unstable against one.", "The values with spin–orbit coupling rest on a further run, with no atom moved. All the others leave it out.", "The hull is built from a list of measured and predicted phases of these elements, in the same method. Most of those were relaxed by a learned potential and then loosely by DFT, which in a few left the potential's cell as it was.", "In our tests the cohesive energies of 22 transition metals missed by 0.4 eV per atom on average, and a compound carries its elements' errors in proportion.", "The states at the Fermi level are averaged over about 0.1 eV.", "Our list of phases has no other structure of this formula, so none was compared."], "values": {"formation_energy_eV_per_atom": -0.003, "energy_above_hull_meV_per_atom": 94, "cohesive_energy_eV_per_atom": 5.07, "band_gap_eV": 0.0, "states_at_fermi_level_per_eV_per_atom": 0.26, "unenhanced_sommerfeld_coefficient_mJ_per_K2_per_mol_of_atoms": 0.61, "density_g_per_cm3": 13.81, "volume_Å3_per_atom": 10.74, "magnetic_order": "none", "formation_energy_with_spin_orbit_eV_per_atom": 0.004, "band_gap_with_spin_orbit_eV": 0.0, "states_at_fermi_level_with_spin_orbit_per_eV_per_atom": 0.27, "dimensions_of_bonding": 3, "is_polar": false, "nearest_neighbours_Å": {"N–N": 1.35, "Co–N": 1.84, "Co–Pt": 2.66}, "neighbours": {"Co": "3 N at 1.84 Å, 3 Pt at 2.66 Å and 6 Co at 2.74 Å", "Pt": "3 Co at 2.66 Å and 9 Pt (6 at 2.74 and 3 at 2.88 Å) [cuboctahedron]", "N": "1 N at 1.35 Å and 3 Co at 1.84 Å"}, "lowest_mixture_of_other_formulas": [{"formula": "CoPt2", "space_group": "I4/mmm", "share_of_atoms": 0.4, "formation_energy_eV_per_atom": -0.152, "structure_is_from": "Alexandria"}, {"formula": "N2", "space_group": "Pa-3", "share_of_atoms": 0.333, "formation_energy_eV_per_atom": -0.016, "structure_is_from": "the Materials Project"}, {"formula": "Co3Pt", "space_group": "P6_3/mmc", "share_of_atoms": 0.267, "formation_energy_eV_per_atom": -0.117, "structure_is_from": "the Materials Project"}], "energy_above_that_mixture_meV_per_atom": 94}, "structure": {"cell": {"a": 2.737, "c": 29.816}, "sites": [["Co", "6c", 0, 0, 0.1123], ["Pt", "6c", 0, 0, 0.2929], ["N", "6c", 0, 0, 0.4773]], "relaxed_in": "r²SCAN", "before_relaxation": {"source": "a calculated one from the Alexandria database", "space_group": "R-3m", "cell": {"a": 2.757, "c": 30.19}, "sites": [["Co", "6c", 0, 0, 0.1125], ["Pt", "6c", 0, 0, 0.2932], ["N", "6c", 0, 0, 0.4776]]}}, "notes_on_the_results": {"notes": ["Through its 3 N, Co shares corners with 6 Co (Co–N–Co 96°). That count leaves out Pt.", "The formation energy is relative to ferromagnetic fcc Co (lower in r²SCAN than its usual form), fcc Pt and N₂ molecules.", "No lower state came from starting with parallel or opposed spins.", "Its electrons could fill whole bands, but these overlap the next by at least 1.73 eV."]}, "run_times": {"relaxation_and_ground_state": ["The learned potential PET-OMat, first guess at the structure, which DFT may not use (6 atoms): 9 s on 4 vCPUs (Intel Xeon).", "r²SCAN single point, 14 runs: from 9 s (6 atoms, 722 k-points, light settings) to 49 s (12 atoms, 361 k-points, spin-polarised, light settings) on 4 vCPUs (Intel Xeon), summing to 5.2 min.", "r²SCAN single point, 4 runs (12 atoms, spin-polarised, light settings): from 11 s to 31 s (both of those: 216 k-points) on 16 vCPUs (Intel Xeon), summing to 75 s.", "r²SCAN relaxation (6 atoms, 675 k-points, 6 steps): 19 s on 4 vCPUs (Intel Xeon).", "r²SCAN single point with band energies (6 atoms, 675 k-points, bands at 338 k-points): 19 s on 4 vCPUs (Intel Xeon).", "r²SCAN single point with density of states (6 atoms, 289 k-points, 2,312-point k-mesh for the density of states): 13 s on 4 vCPUs (Intel Xeon).", "r²SCAN+SOC single point with density of states (6 atoms, 289 k-points, 2,312-point k-mesh for the density of states): 12 s on 16 vCPUs (Intel Xeon).", "Together these used 48 vCPU-minutes."]}}